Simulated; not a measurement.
{"formula": "BaCaTe2", "space_group": "R-3m", "property": "spin–orbit splittings at the band edges", "method": {"name": "r²SCAN with spin–orbit coupling", "program": "dft", "known_error": "In our tests on 11 semiconductors with no atom heavier than tellurium, r²SCAN's split-off energies were typically 5% under the measured ones (in Carrier and Wei, arXiv:cond-mat/0403409), while its gaps are usually too narrow, and its spin splittings have had only one test against measurement (Sakano et al., arXiv:1205.3005)."}, "notes": ["The bands, and so the gap, were made self-consistent with spin–orbit coupling, with no atom moved.", "The crystal has an inversion, which with time reversal keeps every level twofold, so no band's spins are split.", "Coordinates of k are in the reciprocal axes of the conventional cell.", "The remaining notes are on the crystal's structure and ground state.", "The gap in r²SCAN+rVV10 is typically 20 to 30% too narrow, by our tests.", "With spin–orbit coupling a gap in r²SCAN+rVV10 is usually too narrow, so it needn't be nearer the real one than the gap without."], "values": {"r²SCAN_gap_without_the_coupling_eV": 1.81, "r²SCAN_gap_with_the_coupling_eV": 1.57, "valence_top_at": "Γ", "conduction_bottom_at": "zone-boundary point k = (0, 0.5, 1)", "valence_split_off_energy_eV": 0.85, "valence_spin_splitting_meV": 0, "valence_spin_splitting_coefficient_α_eV_Å": 0, "conduction_spin_splitting_meV": 0, "conduction_spin_splitting_coefficient_α_eV_Å": 0}, "structure": {"cell": {"a": 4.718, "c": 23.214}, "sites": [["Ba", "3a", 0, 0, 0], ["Ca", "3b", 0, 0, 0.5], ["Te", "6c", 0, 0, 0.2415]], "relaxed_in": "r²SCAN+rVV10", "starting_structure": "a calculated one from the Alexandria database"}, "ground_state": {"method": "r²SCAN+rVV10", "program": "dft", "energy_above_hull_meV_per_atom": 25, "magnetic_order": "none"}, "notes_on_the_results": {"notes": ["Without the coupling, the valence edge at Γ has three levels within 80 meV. With it, the second pair of levels there lies 59 meV lower than the first, and the third 880 meV lower. That fits one threefold level which the crystal field has split, with a split-off energy of 848 meV, though the levels' orbitals weren't examined.", "Without the coupling, the conduction edge isn't a threefold level that lies clear of the other bands, so it gets no split-off energy."]}, "run_times": {"this_property": ["r²SCAN single point, 2 runs (4 atoms): 5 s (64 k-points) and 7 s (256 k-points) on 4 vCPUs (AMD EPYC).", "r²SCAN single point with band energies, 2 runs (4 atoms, 64 k-points): 5 s (bands at 9 k-points) and 10 s (bands at 48 k-points) on 4 vCPUs (AMD EPYC).", "r²SCAN+SOC single point with band energies (4 atoms, 64 k-points, with a search for the band edges over many further k-points): 9 s on 16 vCPUs (AMD EPYC).", "Together these used 4.2 vCPU-minutes."]}}